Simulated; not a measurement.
{"formula": "BaMgPt2Ga", "space_group": "I-4m2", "property": "orbital make-up of the electronic states", "method": {"name": "r²SCAN, with Löwdin's projections of the states", "program": "our DFT code", "known_error": "In our tests on 61 crystals, our DFT code and VASP agreed within 0.05 eV on a centre and 1 point on a share nine times in ten, but another choice of orbitals often changes a share by 10 to 60% of itself, and typically moves a centre by 0.1 eV, or by 0.3 for an early metal's d and 0.7 for a metal's p."}, "notes": ["Our DFT code projects the states on free atoms' orbitals, made orthogonal by Löwdin's method, and our own script averages over energy, so counts and shares are approximate.", "A shell's centre is the mean energy of the middle 80% of its filled states, over all its element's atoms, and its marks are the means around their 10% and 90% points. Its count includes its share of the bonds, so a formally empty shell has one too.", "Energies are from the Fermi level, and states are counted down to −12 eV, or −17 for Ba 5p, Ga 4s and Ga 4p. A shell may have gaps between its marks, so its centre is a mean and needn't be a level. Weight in a distant band can pull a mark far out, and the centre too.", "Densities of states are of both spins, and are converged to about 5%, except beside narrow peaks and in dips. Those at the Fermi level are averaged over about 0.1 eV, so beside a steep edge they take in its tail.", "The rest of the states lies in shells that aren't named, such as most elements' outer s, or in no orbital, as between the atoms. Most metals' empty p shells aren't projected on, so their neighbours' counts and shares take in part of that weight.", "The empty d shell of Ba is projected on for the shares, and not for the counts.", "The d shell of Ba is wide enough to take in part of the neighbours' states, so its weight at the Fermi level can be too high.", "These states are calculated without spin–orbit coupling, which would split Ba 5p and Pt 5d."], "structure": {"cell": {"a": 4.335, "c": 11.573}, "sites": [["Ba", "2a", 0, 0, 0], ["Mg", "2c", 0, 0.5, 0.25], ["Pt", "4e", 0, 0, 0.3784], ["Ga", "2d", 0, 0.5, 0.75]], "relaxed_in": "r²SCAN", "starting_structure": "a calculated one from the Alexandria database"}, "values": {"filled_shells": {"Ba 5p": {"electrons_per_atom": 6.0, "centre_eV": -13.4, "lower_mark_eV": -13.6, "upper_mark_eV": -12.5}, "Pt 5d": {"electrons_per_atom": 9.3, "centre_eV": -3.24, "lower_mark_eV": -4.3, "upper_mark_eV": -2.1}, "Ga 4s": {"electrons_per_atom": 1.5, "centre_eV": -6.45, "lower_mark_eV": -8.2, "upper_mark_eV": -1.2}, "Ga 4p": {"electrons_per_atom": 2.4, "centre_eV": -3.38, "lower_mark_eV": -6.0, "upper_mark_eV": -0.4}}, "states_at_the_fermi_level_per_eV_per_atom": 0.46, "mean_states_per_eV_per_atom_in_ranges_from_the_fermi_level": {"−1.5 to 0 eV": 0.34, "−0.3 to 0 eV": 0.48, "0 to 0.3 eV": 0.45, "0 to 1.5 eV": 0.53}, "shares_at_the_fermi_level_percent": {"Ga 4p": 28, "Ba 5d": 21, "Pt 5d": 21, "Ga 4s": 3, "the rest": 27}, "states_at_the_fermi_level_per_eV_per_atom_of_its_element": {"Ba 5d": 0.49, "Pt 5d": 0.24, "Ga 4s": 0.079, "Ga 4p": 0.64}}, "ground_state": {"method": "r²SCAN", "program": "our DFT code", "energy_above_hull_meV_per_atom": 66, "magnetic_order": "none"}, "notes_on_the_results": {"notes": ["Within 1.5 eV of the Fermi level the density of states, per eV and atom and averaged over about 0.1 eV, is highest (0.67) at +0.90 eV. Within 1.5 eV of the Fermi level it is lowest (0.28) at −0.90 eV."]}, "run_times": {"this_property": ["Our DFT code, r²SCAN single point with density of states, 2 runs (5 atoms, 9×9×9 k-mesh, 16×16×16 k-mesh for the density of states): 57 to 62 s each on 4 vCPUs (AMD EPYC).", "Of these, the runs added for the analysis of the shells (methods run: r²SCAN) used 3.8 vCPU-minutes.", "Of these, the runs added for the analysis of the Fermi level (methods run: r²SCAN) used 4.1 vCPU-minutes.", "A calculation may also rest on runs that weren't added for it."]}}